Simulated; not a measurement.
{"material": "amorphous SiO₂/largely crystalline HfO₂ with an oxide layer of 75% B and 25% Sn", "family": "dipole layers between amorphous silica and largely crystalline hafnia", "design": {"dopant": "Sn", "codopant": "B", "share": 75}, "added_cations_1e14_per_cm2": {"B": 5.44, "Sn": 1.81}, "method": "Learned potentials made this structure. NEP89 quenched the two films, and PET-MAD relaxed them, and then, with every mass set to 25 u, melted the middle of the stack at 5000 K, held it at 3200 K for 4.5 ps, cooled it to 1400 K in 9 ps and then to 100 K, and relaxed it. r²SCAN at 500 eV (PAW, Γ point, dipole correction) then relaxed it for up to 12 steps, towards 0.12 eV/Å. Atoms tagged 0 stayed where the potentials put them, and those tagged 2 moved as one body. The undoped stacks' and crystalline oxides' values were calculated beforehand in the DFT code, with the same PAW files. A threshold shift is the vacuum step of a blank, which is the same stack with a layer of HfO₂, less this stack's.", "check_against_measurements": "This method missed its check: for six elements, differences between mean shifts were 0.32 V off, where 0.25 was allowed and predicting no change gives 0.44. That supports a large change's direction, and not its size. The other quantities are unchecked. No measured shift was compared for B. No measured shift was compared for Sn.", "limits": "There is no silicon channel, gate metal or fixed charge, and the layer was put at the interface by hand. The potentials have no explicit long-range electrostatics. PET-MAD's energies favour large dipoles more than r²SCAN's do, so it probably exaggerates differences between layers. The slab's free faces can set its gap. The melt's height is fixed by an assumed volume for each oxide, which the added thickness mostly repeats.", "note": "This is one small glass. Its step scatters from glass to glass by 0.6 to 1.2 V, depending on the layer, so only the mean of many is a prediction. A state's shares are as the DFT code divides it among the atoms, and another division would give other shares.", "zero_of_the_shifts": "The blank only adds HfO₂ to HfO₂, which should shift nothing, yet its vacuum step lies 0.26 ± 0.05 V from that of the stack with no layer, for an unknown cause. So the zero of these shifts is unsure by about that much, and those from the blank were mostly more negative than the measured ones. This layer's mean shift is negative from the blank and positive from the stack with no layer, so the calculation doesn't show which way it moves a threshold.", "threshold_shift_of_all_cells_V": {"mean": -0.013, "standard_error": 0.08, "cells": 111, "mean_from_the_stack_with_no_layer": 0.24}, "r2SCAN": {"vacuum_step_hafnia_less_silica_eV": -1.139, "slab_gap_eV": 3.447, "highest_filled_state_shares": {"Si": 0.0, "O": 0.95, "Hf": 0.05, "B": 0.0, "Sn": 0.0}, "lowest_empty_state_shares": {"Si": 0.04, "O": 0.52, "Hf": 0.05, "B": 0.01, "Sn": 0.38}, "threshold_shift_V": -0.702, "largest_force_left_eV_per_angstrom": 0.088, "dopants": {"B": {"effective_coordination_number": 3.09, "oxygen_bond_angstrom": 1.39, "share_of_its_oxygens_on_Si": 0.12, "share_of_its_oxygens_on_Hf": 0.71}, "Sn": {"effective_coordination_number": 4.49, "oxygen_bond_angstrom": 1.994, "share_of_its_oxygens_on_Si": 0.33, "share_of_its_oxygens_on_Hf": 0.44}}, "Si_O_Si_bridges": 45, "oxygens_on_one_Si": 6, "O_O_bonds": 0}, "structure_from_the_learned_potentials": {"cell_angstrom": [10.5, 10.5, 29.0], "elements": "Si O O O O Si Si O O O Si O Si O O Si Si O Si Si O O O O O O O Si O O Si O O O O O O O Si O Si Si O O Si O Si O O O O Si O O O O Si O O O Si O O Si O O Si O O Si Si Si O O O O Hf O O Hf Hf O O O O O Hf O O O O O Hf O O O Hf O O O O O O Hf O O Hf Hf Hf O O O O O Hf O O Hf Hf Hf O O Hf O O Hf O O O O Hf Hf O O Hf O Hf O Hf Hf O Hf Hf O B B O O B O O O O O B O B O O Sn O O Sn B O", "tags": "111110100100100011010101010011010011110010011010100100100001111001011011112111211211121112121122212211112122121221111112222221212122112222122222111111111111111111111", "positions_angstrom": [[9.009, 4.571, 11.884], [6.107, 9.891, 12.318], [4.786, 7.405, 12.077], [3.039, 6.502, 17.953], [7.917, 4.679, 13.112], [1.683, 9.349, 6.006], [9.136, 6.873, 9.666], [3.358, 4.165, 8.601], [4.925, 0.256, 5.763], [8.759, 8.237, 10.45], [9.61, 0.079, 6.19], [5.833, 0.377, 8.23], [4.388, 2.776, 11.494], [0.012, 7.313, 8.882], [5.95, 8.423, 5.434], [5.747, 9.278, 8.5], [8.624, 1.966, 10.077], [4.508, 4.442, 11.662], [7.364, 8.308, 6.278], [6.803, 0.861, 12.129], [2.105, 6.207, 7.849], [10.209, 9.844, 11.888], [8.967, 1.576, 6.012], [7.47, 2.591, 19.188], [4.511, 8.769, 7.554], [5.322, 8.997, 10.034], [7.072, 8.589, 7.861], [4.584, 9.181, 5.96], [10.154, 1.488, 10.21], [3.65, 2.076, 12.778], [1.116, 0.447, 8.311], [5.861, 2.114, 11.656], [8.209, 4.13, 6.702], [3.106, 8.949, 5.282], [8.689, 8.112, 13.082], [2.554, 5.972, 12.444], [7.785, 0.797, 10.826], [3.579, 9.874, 12.09], [8.014, 2.541, 6.934], [8.266, 6.064, 8.602], [8.697, 8.029, 14.694], [0.682, 6.831, 7.477], [0.907, 7.991, 6.399], [1.54, 1.099, 11.97], [4.91, 9.016, 11.624], [1.533, 2.036, 8.296], [2.82, 0.658, 12.849], [8.243, 2.182, 8.506], [1.421, 5.259, 10.221], [2.145, 10.183, 7.317], [6.48, 2.259, 6.526], [0.535, 0.383, 10.986], [10.131, 0.107, 7.747], [10.202, 5.732, 6.821], [7.57, 1.17, 13.535], [7.892, 6.78, 6.109], [8.597, 5.654, 7.052], [3.987, 2.076, 7.336], [8.492, 9.428, 5.87], [8.977, 5.832, 10.9], [1.087, 5.817, 11.731], [3.751, 6.341, 10.024], [8.569, 3.31, 10.989], [5.31, 1.259, 6.967], [0.48, 10.253, 5.312], [3.666, 2.255, 10.087], [3.064, 2.584, 8.534], [1.334, 10.218, 9.74], [6.89, 4.682, 15.351], [2.675, 5.5, 9.169], [3.985, 6.029, 11.613], [9.646, 8.35, 11.821], [6.0, 7.557, 17.726], [6.512, 10.427, 16.456], [1.996, 9.254, 21.904], [8.87, 7.977, 17.903], [7.204, 9.195, 18.362], [8.293, 2.349, 16.314], [8.994, 9.254, 21.902], [2.424, 6.717, 16.143], [2.4, 7.261, 19.695], [3.746, 8.928, 23.717], [2.541, 9.332, 18.829], [7.279, 7.872, 19.873], [0.193, 10.482, 19.946], [1.991, 1.282, 21.702], [7.299, 3.677, 17.437], [7.269, 0.126, 20.016], [3.813, 5.556, 20.047], [5.495, 4.003, 21.902], [8.875, 0.004, 18.022], [8.996, 4.006, 21.906], [5.658, 6.556, 19.558], [1.328, 2.839, 15.482], [3.744, 1.235, 23.657], [0.244, 6.487, 23.667], [3.746, 10.367, 22.186], [5.524, 4.965, 17.732], [7.245, 6.486, 23.662], [1.996, 4.006, 21.901], [10.318, 4.965, 20.057], [5.154, 9.996, 18.561], [3.743, 0.273, 20.115], [5.557, 1.436, 19.519], [0.248, 3.676, 23.716], [0.42, 7.594, 19.372], [5.494, 7.782, 23.292], [0.244, 10.369, 22.187], [5.891, 6.434, 16.098], [7.244, 3.676, 23.718], [0.222, 2.599, 19.472], [0.244, 8.93, 23.716], [8.992, 1.282, 21.706], [2.803, 2.156, 17.914], [3.558, 4.148, 18.356], [9.092, 9.496, 15.318], [1.054, 0.418, 17.412], [9.0, 1.31, 19.566], [8.898, 6.455, 19.397], [8.994, 7.782, 23.293], [8.996, 6.533, 21.708], [3.746, 6.486, 23.664], [5.494, 2.53, 23.292], [5.492, 1.281, 21.706], [0.244, 1.236, 23.659], [1.898, 0.984, 19.313], [7.243, 8.927, 23.717], [4.186, 6.96, 15.336], [5.492, 6.529, 21.709], [7.267, 7.503, 15.184], [8.995, 2.531, 23.292], [1.994, 7.783, 23.296], [2.304, 0.293, 14.325], [7.19, 5.368, 20.089], [0.245, 5.121, 22.193], [5.496, 9.252, 21.9], [3.746, 5.12, 22.191], [7.246, 1.235, 23.663], [0.115, 9.091, 17.96], [7.245, 5.118, 22.191], [1.994, 6.533, 21.711], [1.995, 2.531, 23.288], [7.246, 10.369, 22.189], [3.745, 3.677, 23.716], [0.537, 3.974, 19.419], [10.11, 5.604, 15.174], [2.926, 4.492, 16.273], [1.214, 8.183, 16.576], [1.739, 4.064, 15.751], [8.524, 5.136, 17.886], [9.231, 4.611, 15.043], [0.074, 4.714, 12.425], [0.422, 7.31, 11.808], [5.675, 1.96, 17.447], [5.41, 0.826, 16.68], [4.222, 8.217, 19.91], [3.971, 9.498, 19.269], [9.867, 6.927, 15.033], [4.272, 0.593, 16.028], [2.371, 1.21, 16.089], [4.4, 2.979, 19.702], [1.64, 4.401, 18.797], [8.031, 0.669, 15.391], [7.966, 4.661, 14.483], [0.946, 5.272, 15.487]]}, "structure_after_r2SCAN": {"cell_angstrom": [10.5, 10.5, 29.0], "elements": "Si O O O O Si Si O O O Si O Si O O Si Si O Si Si O O O O O O O Si O O Si O O O O O O O Si O Si Si O O Si O Si O O O O Si O O O O Si O O O Si O O Si O O Si O O Si Si Si O O O O Hf O O Hf Hf O O O O O Hf O O O O O Hf O O O Hf O O O O O O Hf O O Hf Hf Hf O O O O O Hf O O Hf Hf Hf O O Hf O O Hf O O O O Hf Hf O O Hf O Hf O Hf Hf O Hf Hf O B B O O B O O O O O B O B O O Sn O O Sn B O", "tags": "111110100100100011010101010011010011110010011010100100100001111001011011112111211211121112121122212211112122121221111112222221212122112222122222111111111111111111111", "positions_angstrom": [[9.078, 4.595, 11.808], [6.144, 9.898, 12.308], [4.853, 7.387, 12.053], [3.316, 6.353, 17.629], [8.004, 4.648, 13.034], [1.683, 9.349, 6.006], [9.127, 6.907, 9.642], [3.358, 4.165, 8.601], [4.925, 0.256, 5.763], [8.796, 8.3, 10.389], [9.61, 0.079, 6.19], [5.833, 0.377, 8.23], [4.456, 2.76, 11.485], [0.012, 7.313, 8.882], [5.95, 8.423, 5.434], [5.747, 9.278, 8.5], [8.664, 1.964, 10.054], [4.541, 4.43, 11.666], [7.364, 8.308, 6.278], [6.881, 0.852, 12.135], [2.105, 6.207, 7.849], [10.256, 9.878, 11.882], [8.967, 1.576, 6.012], [7.734, 2.409, 18.973], [4.511, 8.769, 7.554], [5.403, 8.947, 10.025], [7.072, 8.589, 7.861], [4.584, 9.181, 5.96], [10.194, 1.485, 10.172], [3.723, 2.019, 12.749], [1.116, 0.447, 8.311], [5.942, 2.126, 11.681], [8.209, 4.13, 6.702], [3.106, 8.949, 5.282], [8.752, 8.065, 12.973], [2.596, 5.989, 12.431], [7.828, 0.804, 10.806], [3.623, 9.848, 11.928], [8.014, 2.541, 6.934], [8.266, 6.064, 8.602], [8.944, 7.876, 14.558], [0.682, 6.831, 7.477], [0.907, 7.991, 6.399], [1.603, 1.136, 11.905], [4.983, 8.994, 11.598], [1.533, 2.036, 8.296], [2.892, 0.604, 12.725], [8.243, 2.182, 8.506], [1.434, 5.254, 10.207], [2.145, 10.183, 7.317], [6.48, 2.259, 6.526], [0.578, 0.397, 10.962], [10.131, 0.107, 7.747], [10.202, 5.732, 6.821], [7.729, 1.111, 13.504], [7.892, 6.78, 6.109], [8.597, 5.654, 7.052], [3.987, 2.076, 7.336], [8.492, 9.428, 5.87], [8.987, 5.896, 10.896], [1.137, 5.858, 11.696], [3.764, 6.329, 10.021], [8.666, 3.342, 10.905], [5.31, 1.259, 6.967], [0.48, 10.253, 5.312], [3.719, 2.255, 10.076], [3.064, 2.584, 8.534], [1.354, 10.199, 9.724], [7.117, 4.487, 15.263], [2.675, 5.5, 9.169], [4.036, 6.02, 11.603], [9.711, 8.382, 11.741], [6.236, 7.408, 17.488], [6.767, 10.296, 16.183], [2.304, 9.065, 21.599], [9.149, 7.811, 17.63], [7.471, 9.013, 18.094], [8.654, 2.223, 16.21], [9.303, 9.065, 21.598], [2.7, 6.557, 15.816], [2.693, 7.087, 19.383], [4.054, 8.739, 23.412], [2.829, 9.176, 18.516], [7.572, 7.692, 19.596], [0.468, 10.309, 19.65], [2.3, 1.092, 21.398], [7.601, 3.557, 17.265], [7.576, -0.062, 19.715], [4.087, 5.382, 19.739], [5.803, 3.813, 21.598], [9.134, -0.145, 17.688], [9.304, 3.817, 21.601], [5.952, 6.369, 19.287], [1.601, 2.687, 15.224], [4.053, 1.046, 23.352], [0.552, 6.298, 23.362], [4.055, 10.178, 21.881], [5.791, 4.825, 17.523], [7.554, 6.297, 23.357], [2.305, 3.817, 21.596], [10.654, 4.806, 19.764], [5.429, 9.836, 18.263], [4.035, 0.083, 19.831], [5.838, 1.267, 19.235], [0.556, 3.487, 23.411], [0.718, 7.442, 19.063], [5.803, 7.592, 22.988], [0.552, 10.18, 21.882], [6.108, 6.266, 15.893], [7.552, 3.487, 23.413], [0.501, 2.44, 19.171], [0.553, 8.74, 23.411], [9.301, 1.093, 21.401], [3.106, 1.962, 17.656], [3.851, 3.968, 18.067], [9.398, 9.328, 15.182], [1.304, 0.267, 17.155], [9.291, 1.14, 19.257], [9.222, 6.311, 19.122], [9.303, 7.593, 22.988], [9.305, 6.344, 21.404], [4.055, 6.297, 23.36], [5.803, 2.341, 22.987], [5.801, 1.092, 21.401], [0.553, 1.047, 23.354], [2.186, 0.792, 19.049], [7.552, 8.738, 23.412], [4.466, 6.817, 15.029], [5.801, 6.34, 21.404], [7.556, 7.303, 15.094], [9.304, 2.342, 22.987], [2.302, 7.594, 22.992], [2.395, 0.11, 14.166], [7.495, 5.179, 19.782], [0.554, 4.932, 21.889], [5.804, 9.063, 21.596], [4.054, 4.93, 21.886], [7.554, 1.046, 23.358], [0.395, 8.921, 17.628], [7.554, 4.929, 21.886], [2.302, 6.344, 21.407], [2.304, 2.342, 22.984], [7.555, 10.18, 21.884], [4.053, 3.488, 23.412], [0.835, 3.805, 19.098], [10.363, 5.436, 14.928], [3.215, 4.336, 15.966], [1.483, 8.008, 16.262], [2.012, 3.913, 15.477], [8.871, 4.99, 17.632], [9.451, 4.462, 14.879], [0.127, 4.752, 12.372], [0.501, 7.359, 11.716], [5.944, 1.83, 17.165], [5.678, 0.713, 16.37], [4.499, 8.049, 19.621], [4.255, 9.331, 18.969], [10.13, 6.758, 14.74], [4.546, 0.512, 15.689], [2.631, 1.072, 15.864], [4.67, 2.802, 19.432], [1.921, 4.219, 18.436], [8.381, 0.539, 15.302], [8.169, 4.531, 14.382], [1.202, 5.106, 15.22]]}, "run_times": ["melt and quench of 2 cells with the learned potential PET-MAD, 64 runs (165 atoms): 3,891 to 7,274 s each on 4 vCPUs (AMD EPYC).", "r²SCAN relaxation, 127 runs (165 atoms): 132 to 909 s each on 16 vCPUs (AMD EPYC, Intel Xeon).", "HSE06 single point, 4 runs (165 atoms): 714 to 772 s each on 16 vCPUs (Intel Xeon)."]}